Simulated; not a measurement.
{"formula": "LiSrTeBr", "space_group": "R-3m", "property": "relaxed structure and formation energy", "method": {"name": "r²SCAN+rVV10", "program": "dft", "known_error": "On layered crystals in our tests, it missed measured formation enthalpies by 0.08 eV per atom and volumes by 1.9% on average. Its competing phases and elements may have used any of our builds. Put on one zero, their energies agreed within 0.13 meV per atom in nine of ten, but about one magnetic run in fifty ended in another state."}, "notes": ["The values with spin–orbit coupling rest on a further run, with no atom moved. All the others leave it out.", "The hull is built from a list of measured and predicted phases of these elements, in the same method. Most of those were relaxed by a learned potential and then loosely by DFT, which in a few left the potential's cell as it was.", "Our list of phases has no other structure of this formula, so none was compared.", "The gap in r²SCAN+rVV10 is typically 20 to 30% too narrow, by our tests.", "With spin–orbit coupling a gap in r²SCAN+rVV10 is usually too narrow, so it needn't be nearer the real one than the gap without."], "structure": {"cell": {"a": 4.65, "c": 39.776}, "sites": [["Li", "6c", 0, 0, 0.1904], ["Sr", "6c", 0, 0, 0.4037], ["Te", "6c", 0, 0, 0.12], ["Br", "6c", 0, 0, 0.2995]], "relaxed_in": "r²SCAN+rVV10", "before_relaxation": {"source": "a calculated one from the Alexandria database", "space_group": "R-3m", "cell": {"a": 4.664, "c": 42.469}, "sites": [["Li", "6c", 0, 0, 0.1891], ["Sr", "6c", 0, 0, 0.4089], ["Te", "6c", 0, 0, 0.1227], ["Br", "6c", 0, 0, 0.2934]]}}, "values": {"formation_energy_eV_per_atom": -1.838, "energy_above_hull_meV_per_atom": 50, "cohesive_energy_eV_per_atom": 3.73, "band_gap_eV": 3.25, "gap_is_direct": false, "least_direct_gap_eV": 3.65, "density_g_per_cm3": 4.04, "volume_Å3_per_atom": 31.04, "magnetic_order": "none", "formation_energy_with_spin_orbit_eV_per_atom": -1.832, "band_gap_with_spin_orbit_eV": 3.0, "least_direct_gap_with_spin_orbit_eV": 3.41, "dimensions_of_bonding": 2, "is_polar": false, "nearest_neighbours_Å": {"Li–Te": 2.8, "Sr–Br": 3.05}, "neighbours": {"Li": "4 Te (1 at 2.80 and 3 at 2.84 Å) [LiTe₄ tetrahedron]", "Sr": "3 Br at 3.05 Å and 3 Te at 3.33 Å [SrBr₃Te₃ octahedron, angles 86 to 99°]", "Te": "4 Li (1 at 2.80 and 3 at 2.84 Å) and 3 Sr at 3.33 Å", "Br": "3 Sr at 3.05 Å"}, "shortest_distances_of_other_pairs_Å": {"Li–Li": 3.28, "Li–Sr": 3.94}, "lowest_mixture_of_other_formulas": [{"formula": "LiBr", "space_group": "Fm-3m", "share_of_atoms": 0.5, "formation_energy_eV_per_atom": -1.736, "structure_is_from": "the Materials Project"}, {"formula": "SrTe", "space_group": "Fm-3m", "share_of_atoms": 0.5, "formation_energy_eV_per_atom": -2.04, "structure_is_from": "the Materials Project"}], "energy_above_that_mixture_meV_per_atom": 50}, "notes_on_the_results": {"notes": ["DFT reaches this structure both by itself and after a learned potential has taken the relaxation's first steps. No distortion of lower symmetry was looked for, except any that an order of spins or orbitals brings, so the crystal may be unstable against one.", "Through its 4 Te, Li shares edges with 3 Li and 3 Sr, and corners with 6 Li (Li–Te–Li 110°) and 6 Sr. Through its 3 Te and 3 Br, Sr shares edges with 3 Li and 6 Sr, and corners with 6 Li.", "The strongest bonds, judged by their lengths, form layers, and the shortest contact between those is Br–Br at 3.80 Å.", "The formation energy is relative to bcc Li, fcc Sr (ferromagnetic in r²SCAN+rVV10, unlike the real metal; the moments lower that metal by about 8 meV per Sr atom), trigonal Te and solid Br₂.", "No moments survive from a start with parallel spins.", "The band gap is indirect, from Γ to the zone-boundary point k = (0, 0.5, 1). The least direct gap lies at Γ. Here k is in the reciprocal axes of the conventional cell."]}, "run_times": {"relaxation_and_ground_state": ["The learned potential PET-MAD, first guess at the structure, which DFT may not use (8 atoms): 9 s on 4 vCPUs (AMD EPYC).", "r²SCAN+rVV10 single point, 3 runs (8 atoms, 49 k-points): from 6 s to 10 s (spin-polarised) on 4 vCPUs (Intel Xeon), summing to 26 s.", "r²SCAN+rVV10 relaxation, 3 runs (8 atoms): from 12 s (49 k-points, 2 steps) to 18 s (49 k-points, 7 steps) on 4 vCPUs (Intel Xeon), summing to 44 s.", "r²SCAN+rVV10 relaxation (8 atoms, 169 k-points, 2 steps): 3 s on 16 vCPUs (AMD EPYC).", "r²SCAN+rVV10 single point with band energies, 2 runs (8 atoms, 49 k-points): 9 s (bands at 19 k-points) and 17 s (bands at 49 k-points) on 4 vCPUs (Intel Xeon).", "r²SCAN+rVV10+SOC single point with band energies, 2 runs (8 atoms, 49 k-points): 7 s (bands at 8 k-points) and 12 s (with a search for the band edges over many further k-points) on 16 vCPUs (Intel Xeon).", "Together these used 13 vCPU-minutes."]}}